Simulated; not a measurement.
{"formula": "Bi2FeSnO6", "space_group": "P2_1/c", "property": "electric field gradients and quadrupole couplings", "method": {"name": "r²SCAN+U (U = 2.5 eV on Fe)", "program": "dft", "known_error": "In our tests on 74 crystals, none a known magnet or with a U, 83 quadrupole couplings lay typically 10% from the measured ones, but small ones can be far off, and in four salts with nearly degenerate d orbitals Fe's Mössbauer splittings were mostly 1.6 to 3 times too large."}, "notes": ["The gradients are for atoms at rest. Vzz is the tensor's principal value of largest size. A coupling is the size of eQVzz/h, for the isotope's tabulated quadrupole moment Q (Stone, IAEA, INDC(NDS)-0833, 2021, and for Bi arXiv:2503.19488). A site's number counts its element's sites in the structure's order. The gradients are calculated with harder PAW data than usual, which can change the gradients at elements other than Bi by about a tenth.", "Spin–orbit coupling is left out, which can move the gradients at and beside Bi and Sn. In our tests it moved some heavy elements' by next to nothing, and Bi's in Bi₂Se₃ by over half.", "The gradients are those of the magnetic state, whose order, uneven filling of the orbitals or slight distortion can give a site a gradient or an asymmetry that the structure's symmetry forbids. Where it makes a site's atoms differ, the largest is given. An NQR line leaves out the hyperfine field of that order, which would split it.", "The remaining notes are on the crystal's structure and ground state.", "In our tests on oxides, the gap in r²SCAN with a U missed measured ones by 0.5 eV on average, and was about as often too wide as too narrow.", "With spin–orbit coupling a gap in r²SCAN+U is usually too narrow, so it needn't be nearer the real one than the gap without.", "r²SCAN+U can choose the wrong magnetic order, or give one to a crystal that really has none."], "caution": "Some of these results are doubtful; see the notes after them.", "values": {"sites": {"Bi": {"Vzz_1e21_V_per_m2": 9.98, "asymmetry": 0.69, "Vzz_axis": "at 84° to its shortest bond (to O)", "isotope": "209Bi", "quadrupole_coupling_size_MHz": 102, "highest_NQR_line_MHz": 16.3}, "Fe": {"Vzz_1e21_V_per_m2": 15.4, "asymmetry": 0.54}, "Sn": {"Vzz_1e21_V_per_m2": 3.46, "asymmetry": 0.47}, "O1": {"Vzz_1e21_V_per_m2": 4.31, "asymmetry": 0.86, "isotope": "17O", "quadrupole_coupling_size_MHz": 2.67, "highest_NQR_line_MHz": 0.722}, "O2": {"Vzz_1e21_V_per_m2": 5.1, "asymmetry": 0.43, "isotope": "17O", "quadrupole_coupling_size_MHz": 3.15, "highest_NQR_line_MHz": 0.915}, "O3": {"Vzz_1e21_V_per_m2": -5.43, "asymmetry": 0.4, "isotope": "17O", "quadrupole_coupling_size_MHz": 3.36, "highest_NQR_line_MHz": 0.98}}}, "structure": {"cell": {"a": 5.539, "b": 6.016, "c": 9.507, "beta": 124.6}, "sites": [["Bi", "4e", 0.2384, 0.0469, 0.7502], ["Fe", "2a", 0, 0, 0], ["Sn", "2d", 0.5, 0, 0.5], ["O", "4e", 0.1348, 0.1723, 0.453], ["O", "4e", 0.279, 0.7004, 0.4451], ["O", "4e", 0.3681, 0.0389, 0.2476]], "relaxed_in": "r²SCAN+U (U = 2.5 eV on Fe)", "starting_structure": "a calculated one from the Alexandria database"}, "ground_state": {"method": "r²SCAN+U", "program": "dft", "energy_above_hull_meV_per_atom": 63, "magnetic_order": "antiferromagnetic"}, "notes_on_the_results": {"notes": ["By Löwdin's projections, Bi's p orbital along the axis of Vzz holds 0.53 electrons, and the two across it 0.54 each on average. These counts move charge from anions to cations, so they compare only between sites with like neighbours, and to about 0.03 electron. In our tests an imbalance of under 0.2 electron followed the gradient poorly.", "Where the asymmetry is near 1, Vzz's sign and axis say little.", "The remaining notes are on the crystal's structure and ground state.", "The electrons with a U may settle in several states, and this is the lowest that a search found in this cell."]}, "run_times": {"this_property": ["r²SCAN+U single point with electric field gradients (20 atoms, 144 k-points, spin-polarised, 800 eV cutoff): 2.1 min on 16 vCPUs (AMD EPYC).", "r²SCAN+U single point (20 atoms, 144 k-points, spin-polarised): 58 s on 16 vCPUs (AMD EPYC).", "Together these used 49 vCPU-minutes."]}}